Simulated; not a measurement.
{"formula": "Cu2GaAlSe2S2", "space_group": "C2", "property": "point defect", "of": {"defect": "Al vacancy"}, "method": {"name": "r²SCAN supercell at one k-point, searched from several starting structures in PBEsol, corrected for its size, and set against HSE06's band edges", "program": "VASP 6.6.1, with our DFT code for the band edges and the permittivity, and pydefect 0.10.1 for the correction"}, "notes": ["Charges from +1 to −3 were calculated, in a supercell of 48 atoms whose images lie 10.2 Å apart. There, at one mean-value k-point, away from Γ, VASP relaxed 28 defect structures with PBEsol, and then, with r²SCAN, the best at each charge that the defect held. A relaxation stops, often at its first step in the second functional, once it is predicted to gain under 4 meV more in the first or 8 meV in the second, and that gain is counted. One that runs out of steps may have up to 50 meV left. The size correction (after Kumagai and Oba) uses a static permittivity of 9.2 to 9.9 by axis.", "At a charge of −1 or above, the vacancy's holes can bond the anions around it in many ways. So further starting structures brought those anions together, or moved one towards the empty site. The most promising new structures, if any, were also relaxed in r²SCAN, and count where it finds them clearly lower. A still lower one isn't ruled out.", "The remaining notes are on the crystal's structure and ground state.", "r²SCAN puts Cu's and Ag's filled d levels too high, so such a compound's gap is typically 0.6 to 1.1 eV too narrow, and can close."], "caution": "Some of these results are doubtful; see the notes after them.", "values": {"host_band_gap_eV": 2.17, "stable_charges": [0, -1, -3], "further_charges_may_be_stable": true, "transition_levels": [{"charges": "0/-1", "above_valence_band_eV": null, "below_conduction_band_eV": null}, {"charges": "-1/-3", "above_valence_band_eV": null, "below_conduction_band_eV": null}], "formation_energy_with_fermi_level_at_valence_band_top_eV": {"+1": 3.13, "0": 2.22, "-1": null, "-2": 3.72, "-3": 4.74}, "formation_energy_with_fermi_level_in_mid_gap_eV": null, "growth_for_these_energies": {"favours_the_defect": "most", "chemical_potentials_from_elements_at_0_K_eV": {"Al": -2.85}, "in_equilibrium_with": ["the phases into which the crystal would decompose, in its place", "elemental Se", "solid CuAlS₂ from the Materials Project", "solid CuGaSe₂ from the Materials Project", "solid CuGaS₂ from the Materials Project", "solid Cu₂GaSe₃ from OQMD"]}, "opposite_growth": {"chemical_potentials_from_elements_at_0_K_eV": {"Al": -1.19}, "in_equilibrium_with": ["the phases into which the crystal would decompose, in its place", "elemental Cu", "solid CuGaSe₂ from the Materials Project", "solid GaSe from the Materials Project", "solid CuAlSe₂ from the Materials Project"], "adds_to_formation_energy_eV": 1.67}, "unpaired_electrons": {"0": 1, "-1": 2, "-3": 0}}, "structure": {"cell": {"a": 7.705, "b": 10.788, "c": 5.462, "beta": 135.1}, "sites": [["Cu", "2a", 0, 0, 0], ["Cu", "2b", 0, 0.2795, 0.5], ["Ga", "2a", 0, 0.5131, 0], ["Al", "2b", 0, 0.7711, 0.5], ["Se", "4c", 0.2442, 0.1417, 0.9971], ["S", "4c", 0.249, 0.8897, 0.5072]], "relaxed_in": "r²SCAN", "starting_structure": "a calculated one from the Materials Project"}, "ground_state": {"method": "r²SCAN", "program": "our DFT code", "energy_above_hull_meV_per_atom": 30, "magnetic_order": "none"}, "notes_on_the_results": {"notes": ["Aligned by the mean electrostatic potential, HSE06's valence-band top lies 0.70 eV below r²SCAN's, and its conduction-band bottom 0.13 eV above r²SCAN's, whose gap is 1.34 eV with the supercell's settings. Unless it is said below, a deep level stays put while those edges move, so its depth changes by that edge's shift.", "At a charge of −1 the hole has a wide orbital made of the band's own states, so that hole's energy is counted from the valence-band top, and moves with it from r²SCAN to HSE06. It isn't clear whether one of its orbitals shifts with a band edge from r²SCAN to HSE06, which leaves its acceptor level (between 0.24 and 0.75 eV above the valence-band top) and its level (−1/−3) unsettled.", "At a charge of −3, its 2 nearest S (at first 2.28 Å away) move by under 0.05 Å on average, and its 2 nearest Se (at first 2.39 Å away) move about 0.15 Å inwards. At a charge of −1, with two unpaired electrons, its 2 nearest S (at first 2.28 Å away) move by under 0.05 Å on average, and its 2 nearest Se (at first 2.39 Å away) move about 0.15 Å inwards. At a charge of 0, with one unpaired electron and 67% of the atoms' spin on two Se and three Cu, its 2 nearest S (at first 2.28 Å away) move about 0.5 Å inwards, and its 2 nearest Se (at first 2.39 Å away) move about 0.1 Å inwards, and two S have formed a bond of 2.16 Å.", "These energies put the crystal 30 meV per atom above its competing phases of other formulas, which is within the functional's error, so it is taken as level with them, which narrows the chemical potentials' range or fixes them.", "The following capture's numbers are only for information, and aren't settled, since its level may in truth be shallow. At a charge of −2 the defect can capture an electron from the conduction-band bottom, which frees 1.15 eV. The atoms then move, by 1.0 amu^½ Å in mass-weighted distance, and give 0.09 eV to phonons, so the emission peaks at 1.07 eV. Of that relaxation, 0.05 eV is the correction for the cell's size, mostly for the ions' polarisation beyond it. The motion and its forces are only those within the cell. They relax too little within the cell for the phonons' energy to be told from noise, but by a classical estimate the band is 0.16 eV wide at half its height at 300 K. As it came, that energy is 28 meV, for a Huang–Rhys factor of 3.0, which is only for information. The two states' parabolas cross 3.4 eV up, which is the classical barrier to capture without light. Any error in HSE06's gap passes into these energies. This capture is at the level (−2/−3), 1.02 eV above the valence-band top and 1.15 eV below the conduction-band bottom. That isn't among the levels above, since the state at a charge of −2 misses being stable by 0.12 eV where it comes nearest. In that state, with one unpaired electron and 55% of the atoms' spin on two Se and four Cu, its 2 nearest S (at first 2.28 Å away) move by under 0.05 Å on average, and its 2 nearest Se (at first 2.39 Å away) move about 0.15 Å inwards.", "These numbers aren't settled, and are only for information. With the Fermi level at the valence-band top, the formation energy came out at 2.46 eV at a charge of −1. Counted from the valence-band top, the runs put the level (0/−1) at 0.24 eV and the level (−1/−3) at 1.14 eV. In mid-gap the formation energy came out at 1.37 eV.", "With the Fermi level less than 0.59 eV below the conduction-band bottom its energy is below zero, so it would form until it had pushed the Fermi level back.", "At a charge of +1, where it isn't stable, the last carriers may be the band's own, which only so small a cell holds near the defect. The size correction reaches 2.5 eV, so the energy at a charge of −3 is less sure. Each charge's spin was chosen at a k-point that splits degenerate levels, and in PBEsol unless another came close there, so a higher one may be the true one."], "on_the_method": {"known_error": "This sort of defect wasn't checked systematically, but donors' levels deeper than 0.1 eV were 0.4 eV from measured ones on average, and anion vacancies' 0.6 eV; formation energies were 0.5 eV off for Schottky and Frenkel pairs, nearly all in halides, and a like calculation of neutral oxygen vacancies was 0.8 eV off."}}, "run_times": {"this_property": ["Our DFT code, r²SCAN single point (8 atoms, 75 k-points): 11 s on 4 vCPUs (Intel Xeon 6975P-C).", "Our DFT code, HSE06 single point with band energies (8 atoms, 112 k-points, bands at 3 k-points): 2.0 min on 16 vCPUs (AMD EPYC).", "Our DFT code, r²SCAN single point with band energies (8 atoms, 128 k-points, bands at 4 k-points): 14 s on 4 vCPUs (AMD EPYC).", "Our DFT code, r²SCAN DFPT Γ-point phonons, permittivity and Born charges with their ground state (8 atoms, 128 k-points, further k-points of its own for the field's response): 93 s on 16 vCPUs (AMD EPYC).", "pydefect, finite-size charge corrections, 33 runs: 2 to 3 s each on 4 vCPUs (AMD EPYC), summing to 87 s.", "Its runs, timed or not, include those on the perfect crystal, and any on an element, but not those behind its hull of competing phases."]}}